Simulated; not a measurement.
{"material": "amorphous SiO₂/largely crystalline HfO₂ with an oxide layer of 75% Dy and 25% Rb", "family": "dipole layers between amorphous silica and largely crystalline hafnia", "design": {"dopant": "Rb", "codopant": "Dy", "share": 75}, "added_cations_1e14_per_cm2": {"Dy": 5.44, "Rb": 1.81}, "method": "Learned potentials made this structure. NEP89 quenched the two films, and PET-MAD relaxed them, and then, with every mass set to 25 u, melted the middle of the stack at 5000 K, held it at 3200 K for 4.5 ps, cooled it to 1400 K in 9 ps and then to 100 K, and relaxed it. r²SCAN in our DFT code at 500 eV (PAW, Γ point, dipole correction) then relaxed it for up to 12 steps, towards 0.12 eV/Å. Atoms tagged 0 stayed where the potentials put them, and those tagged 2 moved as one body. The undoped stacks' and crystalline oxides' values were calculated beforehand in our DFT code, with the same PAW files. A threshold shift is the vacuum step of a blank, which is the same stack with a layer of HfO₂, less this stack's. The learned potential is poor for open 4f shells, so it melted Y in place of Dy, and only the DFT relaxation tells the two apart. There Dy is trivalent, with its 4f electrons held in the core, so their levels are left out of the gap.", "check_against_measurements": "This method missed its check: for six elements, differences between mean shifts were 0.32 V off, where 0.25 was allowed and predicting no change gives 0.44. That supports a large change's direction, and not its size. The other quantities are unchecked. Measured with Dy alone, in other stacks: about −0.25 V from a 1 nm cap, of which an unknown share reached the interface (Van Elshocht et al., Journal of Vacuum Science and Technology B 27, 209, 2009). No measured shift was compared for Rb.", "limits": "There is no silicon channel, gate metal or fixed charge, and the layer was put at the interface by hand. The potentials have no explicit long-range electrostatics. PET-MAD's energies favour large dipoles more than r²SCAN's do, so it probably exaggerates differences between layers. The slab's free faces can set its gap. The melt's height is fixed by an assumed volume for each oxide, which the added thickness mostly repeats.", "note": "This is one small glass. Its step scatters from glass to glass by 0.6 to 1.2 V, depending on the layer, so only the mean of many is a prediction. A state's shares are as our DFT code divides it among the atoms, and another division would give other shares.", "caution": "Some of these results are doubtful; see the notes after them.", "zero_of_the_shifts": "The blank only adds HfO₂ to HfO₂, which should shift nothing, yet its vacuum step lies 0.26 ± 0.05 V from that of the stack with no layer, for an unknown cause. So the zero of these shifts is unsure by about that much, and those from the blank were mostly more negative than the measured ones.", "threshold_shift_of_all_cells_V": {"mean": -0.789, "standard_error": 0.092, "cells": 127, "mean_from_the_stack_with_no_layer": -0.521}, "r2SCAN": {"vacuum_step_hafnia_less_silica_eV": 0.618, "slab_gap_eV": 3.04, "highest_filled_state_shares": {"Si": 0.0, "O": 0.95, "Hf": 0.05, "Rb": 0.0, "Dy": 0.0}, "lowest_empty_state_shares": {"Si": 0.37, "O": 0.6, "Hf": 0.0, "Rb": 0.0, "Dy": 0.02}, "threshold_shift_V": -2.471, "largest_force_left_eV_per_angstrom": 0.064, "dopants": {"Dy": {"effective_coordination_number": 4.45, "oxygen_bond_angstrom": 2.195, "share_of_its_oxygens_on_Si": 0.5, "share_of_its_oxygens_on_Hf": 0.45}, "Rb": {"effective_coordination_number": 5.11, "oxygen_bond_angstrom": 2.927, "share_of_its_oxygens_on_Si": 0.55, "share_of_its_oxygens_on_Hf": 0.36}}, "Si_O_Si_bridges": 42, "oxygens_on_one_Si": 11, "O_O_bonds": 0}, "structure_from_the_learned_potentials": {"cell_angstrom": [10.5, 10.5, 29.0], "elements": "Si Si Si O O O O O Si O O O O O O O O O Si O Si O O O Si O O O O O Si O Si O O Si Si O Si Si Si O O O Si O O O Si O O Si O Si Si O O O O O O O O Si O O O Si Si O Si Si Hf O O Hf Hf O Hf O O O O O O Hf O Hf O Hf Hf O O Hf Hf O O O O Hf O O Hf O O O O Hf Hf Hf O Hf O O O O O Hf O O O O O Hf O Hf Hf O Hf O O O Hf O Hf O O O O O Hf O O O Rb O O Dy Dy Dy O O O O Dy O O Dy Dy O O Rb", "tags": "101000110010010110110100101010110101100011110110011011010001100101011000122122212221121222221212122211121121112211112121112121221111222221211121111111111111111111", "positions_angstrom": [[6.022, 7.804, 11.158], [5.356, 6.507, 5.699], [5.528, 1.603, 8.997], [4.18, 5.397, 5.538], [1.628, 4.806, 5.466], [1.114, 8.47, 7.633], [4.81, 2.521, 10.112], [4.936, 4.015, 12.292], [8.049, 5.33, 5.91], [6.78, 2.412, 8.363], [2.521, 2.188, 16.373], [6.089, 2.103, 5.847], [2.906, 4.525, 7.762], [10.183, 2.63, 16.415], [0.042, 10.028, 5.834], [7.092, 3.577, 10.847], [1.942, 8.108, 11.7], [6.75, 5.894, 5.105], [2.941, 5.601, 9.014], [5.627, 9.268, 11.846], [1.043, 8.726, 6.041], [5.476, 7.946, 9.627], [2.514, 9.02, 5.481], [9.442, 9.755, 8.167], [0.23, 2.013, 9.205], [4.476, 9.098, 7.385], [1.305, 2.977, 14.213], [7.927, 3.803, 6.419], [1.557, 0.347, 12.118], [8.487, 1.21, 6.616], [8.644, 3.638, 10.37], [1.282, 2.452, 10.222], [0.017, 8.71, 8.791], [9.447, 3.825, 11.729], [3.513, 2.834, 5.825], [1.076, 2.198, 15.618], [8.912, 10.216, 13.044], [0.571, 7.324, 5.38], [4.574, 1.642, 6.198], [4.758, 7.742, 8.219], [5.717, 2.917, 11.389], [9.248, 1.267, 13.39], [6.152, 0.336, 9.794], [5.963, 1.491, 12.167], [0.358, 5.767, 5.819], [9.193, 2.312, 9.547], [0.571, 9.524, 10.067], [5.62, 6.753, 7.281], [9.351, 6.058, 8.345], [1.669, 5.91, 10.001], [8.868, 4.926, 9.408], [4.083, 9.208, 5.804], [4.134, 5.159, 10.044], [1.612, 6.494, 11.576], [9.804, 0.37, 7.038], [9.734, 7.366, 9.192], [4.896, 7.964, 5.08], [0.142, 5.61, 7.44], [4.504, 1.344, 7.803], [7.547, 7.42, 11.241], [0.242, 6.236, 12.277], [0.369, 1.413, 7.743], [4.37, 0.25, 5.38], [4.261, 5.383, 11.646], [9.456, 5.36, 5.084], [2.825, 5.651, 12.316], [3.315, 7.041, 8.385], [0.978, 9.436, 11.67], [6.43, 0.093, 11.384], [8.207, 6.273, 7.231], [3.06, 4.377, 6.139], [7.349, 2.369, 6.827], [6.504, 7.529, 18.539], [9.972, 5.194, 23.864], [6.475, 8.001, 23.92], [8.308, 10.117, 19.697], [1.226, 9.152, 23.488], [9.974, 10.444, 23.865], [8.223, 3.902, 23.493], [1.231, 3.386, 18.38], [1.224, 7.682, 22.098], [1.222, 5.158, 21.906], [2.973, 5.194, 23.86], [6.455, 3.736, 19.937], [6.498, 6.272, 20.219], [2.974, 1.319, 22.39], [3.019, 8.965, 20.214], [8.226, 9.151, 23.493], [6.471, 2.752, 23.92], [6.473, 1.315, 22.395], [1.223, 3.902, 23.488], [8.221, 2.431, 22.107], [3.348, 9.468, 15.629], [2.975, 6.568, 22.39], [8.185, 4.854, 19.713], [4.732, 10.408, 21.907], [6.496, 9.029, 19.96], [2.975, 8.004, 23.915], [4.729, 5.159, 21.908], [4.724, 3.902, 23.49], [8.216, 6.187, 18.146], [4.679, 6.196, 18.279], [1.275, 10.137, 19.838], [8.224, 7.681, 22.104], [6.328, 7.98, 16.483], [9.909, 3.774, 20.011], [8.223, 5.155, 21.91], [3.027, 7.444, 18.806], [10.047, 7.512, 18.503], [1.216, 4.833, 19.807], [4.726, 7.683, 22.102], [9.972, 1.316, 22.393], [9.989, 1.041, 20.244], [3.004, 6.227, 20.341], [1.216, 0.793, 18.193], [4.635, 8.709, 18.304], [8.223, 10.406, 21.91], [6.41, 2.225, 18.336], [6.473, 5.192, 23.867], [8.257, 8.649, 18.23], [4.607, 0.803, 18.188], [6.552, 1.336, 16.392], [1.222, 10.408, 21.906], [9.998, 2.317, 18.55], [9.977, 8.004, 23.916], [4.713, 10.12, 19.844], [4.727, 9.152, 23.491], [1.222, 2.431, 22.099], [2.948, 2.267, 18.415], [7.973, 10.337, 11.707], [6.539, 1.041, 20.039], [9.954, 6.273, 20.208], [6.475, 6.566, 22.394], [4.724, 2.433, 22.101], [9.973, 6.567, 22.392], [6.474, 10.442, 23.869], [2.975, 10.445, 23.859], [10.036, 8.998, 19.952], [2.972, 2.754, 23.914], [0.555, 0.662, 15.256], [4.758, 4.797, 19.761], [2.968, 1.042, 20.207], [9.974, 2.754, 23.918], [8.649, 0.745, 18.009], [5.223, 5.309, 15.544], [10.119, 9.207, 12.588], [8.166, 3.297, 18.198], [8.295, 7.724, 15.621], [8.686, 5.984, 12.363], [5.173, 9.886, 16.494], [4.746, 3.376, 18.084], [1.337, 6.219, 18.349], [8.253, 9.674, 14.443], [3.037, 3.746, 19.955], [1.371, 9.554, 16.333], [1.44, 8.685, 18.335], [5.192, 6.649, 11.972], [8.643, 1.123, 15.74], [0.457, 2.286, 12.448], [10.273, 7.968, 16.475], [7.985, 6.175, 14.279], [3.624, 1.051, 13.765]]}, "structure_after_r2SCAN": {"cell_angstrom": [10.5, 10.5, 29.0], "elements": "Si Si Si O O O O O Si O O O O O O O O O Si O Si O O O Si O O O O O Si O Si O O Si Si O Si Si Si O O O Si O O O Si O O Si O Si Si O O O O O O O O Si O O O Si Si O Si Si Hf O O Hf Hf O Hf O O O O O O Hf O Hf O Hf Hf O O Hf Hf O O O O Hf O O Hf O O O O Hf Hf Hf O Hf O O O O O Hf O O O O O Hf O Hf Hf O Hf O O O Hf O Hf O O O O O Hf O O O Rb O O Dy Dy Dy O O O O Dy O O Dy Dy O O Rb", "tags": "101000110010010110110100101010110101100011110110011011010001100101011000122122212221121222221212122211121121112211112121112121221111222221211121111111111111111111", "positions_angstrom": [[6.032, 7.806, 11.156], [5.356, 6.507, 5.699], [5.548, 1.581, 9.004], [4.18, 5.397, 5.538], [1.628, 4.806, 5.466], [1.114, 8.47, 7.633], [4.864, 2.508, 10.132], [5.027, 4.043, 12.265], [8.049, 5.33, 5.91], [6.78, 2.412, 8.363], [3.16, 2.049, 16.267], [6.089, 2.103, 5.847], [2.906, 4.525, 7.762], [10.848, 2.493, 16.383], [0.042, 10.028, 5.834], [7.178, 3.597, 10.852], [2.061, 8.067, 11.603], [6.75, 5.894, 5.105], [2.96, 5.593, 9.014], [5.712, 9.293, 11.84], [1.043, 8.726, 6.041], [5.48, 7.965, 9.621], [2.514, 9.02, 5.481], [9.442, 9.755, 8.167], [0.277, 2.02, 9.201], [4.476, 9.098, 7.385], [1.821, 2.848, 14.118], [7.927, 3.803, 6.419], [1.719, 0.31, 12.005], [8.487, 1.21, 6.616], [8.736, 3.62, 10.393], [1.365, 2.468, 10.171], [0.017, 8.71, 8.791], [9.574, 3.769, 11.73], [3.513, 2.834, 5.825], [1.703, 2.062, 15.541], [9.118, 10.163, 13.062], [0.571, 7.324, 5.38], [4.574, 1.642, 6.198], [4.758, 7.742, 8.219], [5.8, 2.928, 11.385], [9.577, 1.184, 13.395], [6.242, 0.342, 9.801], [6.099, 1.511, 12.153], [0.358, 5.767, 5.819], [9.24, 2.289, 9.554], [0.636, 9.517, 10.02], [5.62, 6.753, 7.281], [9.351, 6.058, 8.345], [1.673, 5.869, 9.974], [8.93, 4.901, 9.404], [4.083, 9.208, 5.804], [4.169, 5.16, 10.025], [1.657, 6.469, 11.544], [9.804, 0.37, 7.038], [9.722, 7.372, 9.183], [4.896, 7.964, 5.08], [0.142, 5.61, 7.44], [4.504, 1.344, 7.803], [7.539, 7.36, 11.245], [0.281, 6.286, 12.247], [0.369, 1.413, 7.743], [4.37, 0.25, 5.38], [4.288, 5.379, 11.637], [9.456, 5.36, 5.084], [2.829, 5.576, 12.273], [3.315, 7.041, 8.385], [1.11, 9.405, 11.597], [6.558, 0.101, 11.392], [8.207, 6.273, 7.231], [3.06, 4.377, 6.139], [7.349, 2.369, 6.827], [7.218, 7.377, 18.518], [10.726, 5.002, 23.814], [7.229, 7.808, 23.87], [9.034, 9.936, 19.666], [1.979, 8.96, 23.438], [10.728, 10.251, 23.815], [8.976, 3.709, 23.443], [1.951, 3.221, 18.33], [1.978, 7.49, 22.048], [1.976, 4.965, 21.856], [3.726, 5.002, 23.81], [7.177, 3.567, 19.892], [7.252, 6.092, 20.164], [3.728, 1.126, 22.34], [3.752, 8.786, 20.179], [8.979, 8.958, 23.443], [7.224, 2.559, 23.87], [7.226, 1.122, 22.345], [1.977, 3.71, 23.438], [8.975, 2.238, 22.056], [4.028, 9.343, 15.627], [3.728, 6.376, 22.34], [8.921, 4.695, 19.66], [5.486, 10.215, 21.857], [7.221, 8.858, 19.93], [3.728, 7.812, 23.865], [5.483, 4.966, 21.858], [5.478, 3.709, 23.44], [8.957, 6.037, 18.073], [5.416, 6.05, 18.25], [2.003, 9.967, 19.795], [8.978, 7.489, 22.054], [7.001, 7.825, 16.477], [10.642, 3.604, 19.976], [8.976, 4.962, 21.86], [3.757, 7.294, 18.767], [10.777, 7.35, 18.448], [1.95, 4.671, 19.754], [5.48, 7.49, 22.052], [10.725, 1.123, 22.343], [10.741, 0.859, 20.191], [3.744, 6.044, 20.28], [1.929, 0.612, 18.118], [5.36, 8.573, 18.262], [8.977, 10.213, 21.86], [7.12, 2.079, 18.333], [7.227, 5.0, 23.817], [8.967, 8.495, 18.167], [5.339, 0.658, 18.143], [7.227, 1.249, 16.381], [1.976, 10.215, 21.856], [10.722, 2.162, 18.529], [10.73, 7.811, 23.866], [5.436, 9.962, 19.8], [5.481, 8.96, 23.441], [1.975, 2.238, 22.049], [3.67, 2.113, 18.344], [8.08, 10.331, 11.791], [7.271, 0.864, 20.004], [10.694, 6.098, 20.139], [7.229, 6.373, 22.344], [5.478, 2.24, 22.051], [10.727, 6.374, 22.342], [7.228, 10.25, 23.819], [3.729, 10.252, 23.809], [10.758, 8.821, 19.895], [3.725, 2.562, 23.864], [1.182, 0.525, 15.157], [5.478, 4.633, 19.72], [3.69, 0.868, 20.129], [10.728, 2.561, 23.867], [9.358, 0.588, 17.984], [5.855, 5.092, 15.635], [10.267, 9.152, 12.5], [8.892, 3.142, 18.163], [8.938, 7.583, 15.642], [8.749, 5.919, 12.335], [5.89, 9.748, 16.441], [5.459, 3.234, 18.024], [2.076, 6.056, 18.29], [8.601, 9.579, 14.493], [3.766, 3.559, 19.89], [2.049, 9.469, 16.352], [2.16, 8.518, 18.304], [5.138, 6.7, 11.958], [9.273, 1.005, 15.788], [0.726, 2.259, 12.459], [10.961, 7.88, 16.417], [8.341, 6.071, 14.305], [3.872, 0.645, 13.631]]}, "notes_on_the_results": {"known_limit": "Where our DFT code holds a lanthanide's 4f shell in the core, it uses pslibrary's PAW files with an added f projector. That projector was set by agreement with VASP, so a repeat in VASP isn't wholly independent. "}, "run_times": ["melt and quench of 2 cells with the learned potential PET-MAD, 64 runs (162 atoms): 2,013 to 7,165 s each on 4 vCPUs (AMD EPYC, Intel Xeon).", "r²SCAN relaxation in our DFT code, 127 runs (162 atoms): 134 to 1,082 s each on 16 vCPUs (AMD EPYC, Intel Xeon).", "HSE06 single point in our DFT code, 4 runs (162 atoms): 441 to 840 s each on 16 vCPUs (AMD EPYC, Intel Xeon)."]}